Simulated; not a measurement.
{"formula": "RaSrMgWO6", "space_group": "F-43m", "property": "electric field gradients and quadrupole couplings", "method": {"name": "r²SCAN", "program": "dft", "known_error": "In our tests on 74 crystals, 83 quadrupole couplings of various elements lay typically 10% from the measured ones, and within 25% four times in five, though small ones can be far off."}, "notes": ["The gradients are for atoms at rest. Vzz is the tensor's principal value of largest size. A coupling is the size of eQVzz/h, for the isotope's tabulated quadrupole moment Q (Stone, IAEA, INDC(NDS)-0833, 2021).", "Spin–orbit coupling is left out, which can move the gradients at and beside W. In our tests it moved some heavy elements' by next to nothing, and Bi's in Bi₂Se₃ by over half.", "The remaining notes are on the crystal's structure and ground state.", "Nearly all the compounds of Ra from which the hull is built are copies of like elements' compounds, so a missing competing phase is likelier than usual.", "In a wide-gap oxide of Ti, V, Nb, Ta, Mo or W, the gap in r²SCAN is typically 0 to 15% below the measured edge of absorption, by our tests."], "caution": "Some of these results are doubtful; see the notes after them.", "structure": {"cell": {"a": 8.089}, "sites": [["Ra", "4a", 0, 0, 0], ["Sr", "4b", 0.5, 0.5, 0.5], ["Mg", "4c", 0.25, 0.25, 0.25], ["W", "4d", 0.75, 0.75, 0.75], ["O", "24g", 0.5115, 0.25, 0.25]], "relaxed_in": "r²SCAN", "starting_structure": "a guess, made by putting other elements into another crystal's structure, with its cell estimated from like compounds, by learned potentials and a fit to DFT's volumes"}, "values": {"sites": {"Ra": {"Vzz_1e21_V_per_m2": 0.0}, "Sr": {"Vzz_1e21_V_per_m2": 0.0}, "Mg": {"Vzz_1e21_V_per_m2": 0.0}, "W": {"Vzz_1e21_V_per_m2": 0.0}, "O": {"Vzz_1e21_V_per_m2": -1.47, "asymmetry": 0.88, "Vzz_axis": "along ⟨110⟩", "isotope": "17O", "quadrupole_coupling_size_MHz": 0.912, "highest_NQR_line_MHz": 0.246}}}, "ground_state": {"method": "r²SCAN", "program": "dft", "energy_above_hull_meV_per_atom": 23, "magnetic_order": "none"}, "notes_on_the_results": {"notes": ["By Löwdin's projections, O's p orbital along the axis of Vzz holds 1.68 electrons, and the two across it 1.67 each on average. These counts move charge from anions to cations, so they compare only between sites with like neighbours, and to about 0.03 electron. In our tests an imbalance of under 0.2 electron followed the gradient poorly.", "Where the asymmetry is near 1, Vzz's sign and axis say little."]}, "run_times": {"this_property": ["r²SCAN single point with electric field gradients (10 atoms, 7×7×7 k-mesh): 17 s on 4 vCPUs (Intel Xeon).", "r²SCAN single point (10 atoms, 7×7×7 k-mesh): 18 s on 4 vCPUs (Intel Xeon).", "Together these used 2.3 vCPU-minutes."]}}